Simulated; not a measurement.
{"formula": "Rb2Sn2O3", "space_group": "R-3m", "property": "elastic stiffness", "method": {"name": "r²SCAN, from the stresses under strains of about 1% with the atoms relaxed, at 0 K", "program": "dft", "known_error": "In our tests of r²SCAN on semiconductors and insulators without moments, the bulk modulus was typically 6% from the measured one (167 crystals), and the shear modulus 4%, mostly too high (57)."}, "notes": ["The constants are the independent ones, in Voigt's notation, with x along a and y in the plane of a and b.", "The first three moduli are a polycrystal's, as Hill's means of Reuss's and Voigt's bounds, and they give the sound speeds and the Debye temperature. The hydrostatic bulk modulus is a single crystal's, in the limit of zero pressure. The minimum conductivity is Cahill's estimate of what vibrations alone would carry in the same solid fully disordered, at high temperature, and isn't the crystal's.", "An elastically stable crystal can still have unstable vibrations.", "The values leave out spin–orbit coupling.", "The remaining notes are on the crystal's structure and ground state.", "The gap in r²SCAN is typically 20 to 30% too narrow, by our tests."], "structure": {"cell": {"a": 6.111, "c": 15.128}, "sites": [["Rb", "3a", 0, 0, 0], ["Rb", "3b", 0, 0, 0.5], ["Sn", "6c", 0, 0, 0.2357], ["O", "9d", 0.5, 0, 0.5]], "relaxed_in": "r²SCAN", "starting_structure": "a measured one from the Crystallography Open Database"}, "values": {"bulk_modulus_GPa": 29.6, "shear_modulus_GPa": 22.6, "young_modulus_GPa": 54.1, "poisson_ratio": 0.2, "elastically_stable": true, "elastic_constants_GPa": {"C11": 90.4, "C12": 23.8, "C13": 5.1, "C33": 42.4, "C44": 13.9, "C14": 0.7}, "density_g_per_cm3": 4.65, "hydrostatic_bulk_modulus_GPa": 26.8, "bulk_modulus_bounds_GPa": [26.8, 32.4], "shear_modulus_bounds_GPa": [20.4, 24.8], "universal_anisotropy_index": 1.3, "bulk_over_shear_modulus": 1.31, "young_moduli_along_x_y_z_GPa": [83.7, 83.7, 41.9], "linear_compressibilities_along_x_y_z_per_TPa": [7.79, 7.79, 21.7], "longitudinal_sound_speed_km_per_s": 3.59, "transverse_sound_speed_km_per_s": 2.21, "mean_sound_speed_km_per_s": 2.44, "debye_temperature_K": 254, "minimum_lattice_thermal_conductivity_W_per_m_K": 0.55}, "ground_state": {"method": "r²SCAN", "program": "dft", "energy_above_hull_meV_per_atom": 0, "magnetic_order": "none"}, "run_times": {"this_property": ["r²SCAN relaxation in a fixed cell for the elastic constants (7 atoms, 5×5×5 k-mesh, 3 steps): 4 s on 16 vCPUs (AMD EPYC).", "r²SCAN relaxation in a fixed cell for the elastic constants, 4 runs (7 atoms, 5×5×5 k-mesh): from 5 s (1 step) to 14 s (3 steps) on 4 vCPUs (Intel Xeon), summing to 38 s.", "Together these used 3.6 vCPU-minutes."]}}